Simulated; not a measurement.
{"step": "AlH(CH3)F* → AlHF* + CH3*", "face": "RuAl(100)", "about": "Part of a network of reactions for the thermal atomic layer deposition of RuAl on itself. The slab was cut from the crystal at rev-vdW-DF2's lattice (a = 2.993 Å), and is 8.8 Å thick, with its lowest 57% of atoms held and Al outermost. In rev-vdW-DF2 it had the lowest surface energy of 8 endings of 5 low-index faces that aren't polar, each in its smallest cell, at chemical potentials midway between those of the film's equilibria with its two neighbouring solids. In rev-vdW-DF2's tests of this slab with Cl, CO and an adatom, a finer k-mesh than the energies' moved an energy of adsorption by up to 0.02 eV (0.9%), a wider cell (where the site was the same) by 0.02 eV (0.9%), and more held layers by 0.02 eV (1.2%), where the percentages are of those energies' mean size.", "method": "Plane-wave PAW DFT in our DFT code. rev-vdW-DF2 made the structures and vibrations, from starts that learned potentials proposed, and r²SCAN+rVV10, optB88-vdW and RPBE are single points on those structures. optB88-vdW is close kin to rev-vdW-DF2, so their agreement shows little, and RPBE has no dispersion, so it binds large fragments too weakly. A star marks what is adsorbed. Each fragment is alone in its cell on a clean face, where a film that grows is crowded and rough. Energies are electronic, with no zero-point energy unless they say so. The slab is Al48Ru36, with its lowest 48 atoms held, in a cell of 1.07 nm² by 25 Å, with a dipole correction. Its k-mesh is 2×2 shifted for structures and 3×3 for energies, which are extrapolated from a Gaussian smearing of 0.2 eV. Each energy had a search for lower electronic states. rev-vdW-DF2's also tested for a magnet, and the other methods have spin only where it found one. Wavenumbers are with the slab held still, so by the reduced mass the stretch of a bond to one of its atoms is too low, by up to about half where that atom is much the lighter. Reactants and products are each at their lowest found, and apart, from runs that aren't among those timed here. Free molecules and solids were relaxed in rev-vdW-DF2 too, in cells and meshes of their own, and each method has one cutoff for them and the slab. Atoms count as bonded within 1.22 times the sum of their covalent radii plus 0.1 Å, and hollows of different stacking aren't told apart.", "search": "The learned potential PET-MAD began 18 scans and 40 guesses with the bonds half made, and refined the lowest, which it also tried at 24 other places. Another learned potential climbed from 32 copies of the lowest tops. DFT tried 4 of the lowest paths, and a lower one may exist. Moves between sites and conformers are taken to be faster than the step. One calculator jumped between all these structures, which is the likely cause of any warning on its trajectory's energy.", "known_errors": ["Against 15 barriers of small molecules on Ru, Rh, Ir and NiAl, derived from measurements (three are those of functionals that match molecular beams, one of them RPBE), the mean absolute error was 0.41 eV (46% of the mean size) in rev-vdW-DF2, 0.50 (55%) in r²SCAN+rVV10, 0.35 (39%) in optB88-vdW and 0.16 (18%) in RPBE. On average rev-vdW-DF2 put the 7 from the gas 0.56 eV (77%) too low, the 5 splittings on the surface 0.29 eV (31%) too low and the 3 recombinations 0.28 eV (22%) too high. In rev-vdW-DF2, 29 differences between them of over 0.2 eV (0.87 on average) were 58% off, and 86% had the right sign. So rev-vdW-DF2 missed our pass mark (0.2 eV and 25%, with differences under 50% off and 85% right in sign). RPBE met it. Trends between faces are barely tested. No measured case had a halogen, a precursor or a large ligand, or was on Mo or a silicide.", "In all 26 whole reactions that were checked against tabulated enthalpies (of metal halides, carbonyls and RuO₄), all four methods put the way from the gaseous precursor to the film too far uphill, by a mean 1.6 to 1.9 eV a molecule (47% to 57% of the mean size). Their spread doesn't show this error, and how it's shared among the steps is unknown.", "A random 162 steps were searched again on PET-MAD alone, about three times as hard and from another seed. In rev-vdW-DF2 its top was over 0.1 eV lower (about 14% of a typical barrier) in 24, and that much higher in 11. Only 10 of the lower ones were converged saddles that lead to the products, and those were at most 0.5 eV lower.", "As a test of the program alone, VASP made r²SCAN+rVV10 single points on the same structures for 1099 steps of smaller fragments without spin. Its barriers differed from our DFT code's by a mean 0.004 eV (0.6% of their mean size), and by at most 0.03."], "outcome": "The top is a saddle that was converged on DFT's forces, with a negative curvature along its mode. DFT relaxations from its two sides gave the structures before and after it. Those could stop at 0.05 eV/Å, so either may be a shelf and no true minimum.", "top_above_the_reactants_eV": {"rev-vdW-DF2": 1.32, "r²SCAN+rVV10": 1.6, "optB88-vdW": 1.33, "RPBE": 1.39, "range": "0.28 eV, 20% of their mean size (0.28 eV without RPBE)"}, "top_above_the_free_molecule_eV": {"rev-vdW-DF2": -1.03, "r²SCAN+rVV10": -1.04, "optB88-vdW": -1.04, "RPBE": -0.38, "range": "0.66 eV, 76% of their mean size (0.01 eV without RPBE)", "signs": "agree"}, "reaction_energy_eV": {"rev-vdW-DF2": 0.63, "r²SCAN+rVV10": 0.98, "optB88-vdW": 0.6, "RPBE": 0.61, "range": "0.38 eV, 54% of their mean size (0.38 eV without RPBE)", "signs": "agree"}, "rates": {"about": "By transition-state theory, at kT/h over the highest in free energy of the top and the two sides, with no tunnelling, diffusion or count of equivalent paths. Where two fragments meet, a constant is per site, and is to be multiplied by both coverages. The adsorbate's atoms vibrate harmonically on a rigid slab, with imaginary modes and those under 50 cm⁻¹ raised to that, which understates the entropy of what is loosely bound.", "°C": [200, 300, 400], "forward": {"rev-vdW-DF2_zero_point_change_to_the_top_eV": -0.07, "rev-vdW-DF2_prefactor_over_the_top_at_300_°C_per_s": "3.4e+12", "log10_rate_constant_per_s": {"rev-vdW-DF2": [-0.8, 1.5, 3.2], "r²SCAN+rVV10": [-3.9, -1.0, 1.1], "optB88-vdW": [-1.0, 1.4, 3.1], "RPBE": [-1.6, 0.9, 2.7], "range": [3.1, 2.5, 2.1], "range_without_RPBE": [3.1, 2.5, 2.1]}}, "backward": {"rev-vdW-DF2_zero_point_change_to_the_top_eV": -0.03, "rev-vdW-DF2_prefactor_over_the_top_at_300_°C_per_s": "9.1e+11", "log10_rate_constant_per_s": {"rev-vdW-DF2": [4.9, 6.2, 7.0], "r²SCAN+rVV10": [5.6, 6.7, 7.5], "optB88-vdW": [4.5, 5.8, 6.7], "RPBE": [4.0, 5.4, 6.4], "range": [1.6, 1.3, 1.1], "range_without_RPBE": [1.1, 0.9, 0.8]}}, "from_the_gas": {"about": "Of an ideal gas that is trapped at every collision, and then either leaves or takes this step, on 15 sites a nm².", "collisions_per_site_and_s_at_10_Pa": [10000.0, 9300.0, 8600.0], "log10_chance_per_collision": {"rev-vdW-DF2": [0.0, 0.0, 0.0], "r²SCAN+rVV10": [0.0, 0.0, 0.0], "optB88-vdW": [0.0, 0.0, 0.0], "RPBE": [-1.9, -2.4, -2.8], "range": [1.9, 2.4, 2.8], "range_without_RPBE": [0.0, 0.0, 0.0]}}}, "in_rev-vdW-DF2": {"apart": {"AlH(CH3)F*": "Al to 4 Al and 1 Ru; F to 1 Al; H to 1 Al", "AlHF*": "Al to 4 Al and 1 Ru; F to 1 Al; H to 1 Al", "CH3*": "C to 1 Al"}, "along_the_path": {"before": {"eV_against_the_top_on_the_structures_mesh": -1.34, "parting_Al1–C2_Å": 1.97, "bonded": "Al to 4 Al and 1 Ru; F to 1 Al; H to 1 Al"}, "top": {"eV_against_the_top_on_the_structures_mesh": 0.0, "parting_Al1–C2_Å": 3.67, "bonded": "Al to 4 Al and 1 Ru; C to 2 Al; F to 1 Al; H to 1 Al"}, "after": {"eV_against_the_top_on_the_structures_mesh": -0.62, "parting_Al1–C2_Å": 4.87, "bonded": "Al to 4 Al and 1 Ru; C to 1 Al; F to 1 Al; H to 1 Al"}}, "at_the_top": {"bonds_to_the_slab_Å": {"Al1–Al(s)": [2.62, 2.63, 2.82, 2.98], "Al1–Ru(s)": [2.78], "C2–Al(s)": [2.22, 2.33], "F6–Al(s)": [1.87], "H7–Al(s)": [1.77]}, "own_bonds_Å": {"C2–H3": 1.12, "C2–H4": 1.11, "C2–H5": 1.1, "Al1–F6": 1.9, "Al1–H7": 1.74}, "bader_charge_e": -1.66, "bader_charges_e": {"Al1": 0.99, "C2": -0.81, "H3": -0.01, "H4": 0.0, "H5": 0.01, "F6": -0.97, "H7": -0.86}, "work_function_eV": {"clean": 3.36, "with_it": 3.89}, "d_band_centre_of_the_bonded_atoms_when_clean_eV": -1.24, "largest_move_of_a_slab_atom_Å": 0.26, "wavenumbers_cm-1": "212i 135 145 148 171 182 249 308 333 368 423 598 670 1154 1158 1302 1353 1378 2830 2908 3002", "structure_Å": "Al1 0.00 0.00 1.74; C2 -3.66 0.24 1.97; H3 -4.73 0.30 2.27; H4 -3.40 -0.76 2.39; H5 -3.10 1.00 2.53; F6 0.14 -1.88 1.99; H7 1.73 0.20 1.85; Ru(s) -0.20 -0.20 -1.03; Al(s) -2.45 -0.50 0.12; Al(s) -0.67 1.96 0.11; Al(s) 2.04 0.21 0.10; Al(s) 0.24 -2.34 0.18; Al(s) -4.61 0.96 0.10"}}, "notes": ["No barrier was sought between the gas and its adsorbed state."], "run_times": ["a search for a fragment's poses with the learned potential PET-MAD (91 atoms): 564 s on 16 vCPUs (Intel Xeon).", "a search for a step's saddles with the learned potential PET-MAD (91 atoms): 1,362 s on 16 vCPUs (AMD EPYC).", "rev-vdW-DF2 search for a saddle and its ends in our DFT code, with the learned potential PET-MAD choosing the steps, 2 runs (91 atoms): 995 to 1,189 s each on 16 vCPUs (Intel Xeon).", "rev-vdW-DF2 relaxation of a slab in our DFT code (84 atoms): 28 s on 16 vCPUs (AMD EPYC).", "rev-vdW-DF2 single point on a slab in our DFT code, with a search for lower electronic states, 3 runs (84 to 91 atoms): 19 to 194 s each on 16 vCPUs (AMD EPYC).", "r²SCAN+rVV10 single point on a slab in our DFT code, with a search for lower electronic states, 2 runs (84 to 91 atoms): 89 to 148 s each on 16 vCPUs (AMD EPYC).", "optB88-vdW single point on a slab in our DFT code, with a search for lower electronic states, 2 runs (84 to 91 atoms): 42 to 73 s each on 16 vCPUs (AMD EPYC).", "RPBE single point on a slab in our DFT code, with a search for lower electronic states, 2 runs (84 to 91 atoms): 21 to 72 s each on 16 vCPUs (AMD EPYC, Intel Xeon).", "searches for saddles and their ends with a learned potential, and not DFT (91 atoms): 18 s on one shared H100.", "rev-vdW-DF2 force constants of an adsorbate by finite differences in our DFT code, 2 runs (91 atoms): 211 to 606 s each on 16 vCPUs (AMD EPYC)."]}